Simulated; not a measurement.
{"formula": "Cs3Na2PuCl9", "space_group": "P-3m1", "property": "electric field gradients and quadrupole couplings", "method": {"name": "r²SCAN+U (U = 1 eV on Pu)", "program": "dft", "known_error": "In our tests on 74 crystals, none a known magnet or with a U, 83 quadrupole couplings lay typically 10% from the measured ones, but small ones can be far off, and in four salts with nearly degenerate d orbitals Fe's Mössbauer splittings were mostly 1.6 to 3 times too large."}, "notes": ["The gradients are for atoms at rest. Vzz is the tensor's principal value of largest size. A coupling is the size of eQVzz/h, for the isotope's tabulated quadrupole moment Q (Stone, IAEA, INDC(NDS)-0833, 2021). A site's number counts its element's sites in the structure's order.", "Spin–orbit coupling is left out, which can move the gradients at and beside Pu. In our tests it moved some heavy elements' by next to nothing, and Bi's in Bi₂Se₃ by over half.", "The gradients are those of the magnetic state, whose order, uneven filling of the orbitals or slight distortion can give a site a gradient or an asymmetry that the structure's symmetry forbids. Where it makes a site's atoms differ, the largest is given. An NQR line leaves out the hyperfine field of that order, which would split it.", "The remaining notes are on the crystal's structure and ground state.", "r²SCAN+U can choose the wrong magnetic order, or give one to a crystal that really has none."], "caution": "The crystal's structure or ground state is in some doubt; see the notes after the results.", "values": {"sites": {"Cs1": {"Vzz_1e21_V_per_m2": 5.67, "asymmetry": 0.0, "isotope": "133Cs", "quadrupole_coupling_size_MHz": 0.47, "highest_NQR_line_MHz": 0.101}, "Cs2": {"Vzz_1e21_V_per_m2": -2.58, "asymmetry": 0.0, "isotope": "133Cs", "quadrupole_coupling_size_MHz": 0.214, "highest_NQR_line_MHz": 0.046}, "Na": {"Vzz_1e21_V_per_m2": 0.31, "asymmetry": 0.0, "isotope": "23Na", "quadrupole_coupling_size_MHz": 0.787, "highest_NQR_line_MHz": 0.393}, "Pu": {"Vzz_1e21_V_per_m2": null}, "Cl1": {"Vzz_1e21_V_per_m2": 1.73, "asymmetry": 0.54, "Vzz_axis": "at 37° to its shortest bond (to Na)", "isotope": "35Cl", "quadrupole_coupling_size_MHz": 3.42, "highest_NQR_line_MHz": 1.79}, "Cl2": {"Vzz_1e21_V_per_m2": 5.67, "asymmetry": 0.07, "Vzz_axis": "towards a neighbouring Pu", "isotope": "35Cl", "quadrupole_coupling_size_MHz": 11.2, "highest_NQR_line_MHz": 5.61}}}, "structure": {"cell": {"a": 7.621, "c": 9.6}, "sites": [["Cs", "1a", 0, 0, 0], ["Cs", "2d", "1/3", "2/3", 0.2776], ["Na", "2d", "1/3", "2/3", 0.8507], ["Pu", "1b", 0, 0, 0.5], ["Cl", "3e", 0.5, 0, 0], ["Cl", "6i", 0.1596, 0.8404, 0.6597]], "relaxed_in": "r²SCAN+U (U = 1 eV on Pu)", "starting_structure": "a calculated one from the Alexandria database"}, "ground_state": {"method": "r²SCAN+U", "program": "dft", "energy_above_hull_meV_per_atom": 28, "magnetic_order": "ferromagnetic", "kind_of_order_is_decided_in_this_method": false}, "notes_on_the_results": {"notes": ["In 10²¹ V/m², Vzz comes out as −18.3 (asymmetry 0.00) at Pu. That isn't given as a value, since the f shell may be partly filled, and this calculation can't be relied on for which of its orbitals are filled.", "By Löwdin's projections, Cl1's p orbital along the axis of Vzz holds 1.88 electrons, and the two across it 1.88 each on average; Cl2's p orbital along the axis of Vzz holds 1.74 electrons, and the two across it 1.83 each on average. These counts move charge from anions to cations, so they compare only between sites with like neighbours, and to about 0.03 electron. In our tests an imbalance of under 0.2 electron followed the gradient poorly.", "The remaining notes are on the crystal's structure and ground state.", "The ground state's moments on plutonium are the spins alone, without the orbital moments that spin–orbit coupling brings. The real moments on plutonium, and their order, may be quite different, or they may vanish.", "The magnetic order is undecided, since the lowest states are too close to rank with confidence. The spins lie 7.6 Å or more apart and hardly couple, so they would be paramagnetic at all but the lowest temperatures.", "The electrons with a U may settle in several states, and this is the lowest that a search found in this cell."]}, "run_times": {"this_property": ["r²SCAN+U single point with electric field gradients (15 atoms, 144 k-points, spin-polarised): 40 s on 16 vCPUs (Intel Xeon).", "r²SCAN+U single point (15 atoms, 144 k-points, spin-polarised): 45 s on 16 vCPUs (Intel Xeon).", "Together these used 23 vCPU-minutes."]}}